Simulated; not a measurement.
{"formula": "BaVWO6", "space_group": "C2", "property": "a calculation that gave no result", "of": {"calculation": "magnetocrystalline anisotropy", "settings": {"functional": "r2SCAN", "self-consistent": false}}, "method": {"name": "magnetocrystalline anisotropy, for the crystal as relaxed in r²SCAN+U (U = 1 eV on V and 3 eV on W)", "program": "dft"}, "notes": ["The remaining notes are on the crystal's structure and ground state.", "r²SCAN+U can choose the wrong magnetic order, or give one to a crystal that really has none.", "A U can give moments to a compound with one d electron that really has none, as it does the metal SrVO₃, and VO₂, whose ions really pair."], "caution": "The crystal's structure or ground state is in some doubt; see the notes after the results.", "structure": {"cell": {"a": 5.1, "b": 9.128, "c": 5.693, "beta": 91.74}, "sites": [["Ba", "2a", 0, 0, 0], ["V", "2b", 0, 0.3397, 0.5], ["W", "2b", 0, 0.6646, 0.5], ["O", "4c", 0.1089, 0.5034, 0.3118], ["O", "4c", 0.2036, 0.8009, 0.3105], ["O", "4c", 0.2041, 0.1997, 0.302]], "relaxed_in": "r²SCAN+U (U = 1 eV on V and 3 eV on W)", "starting_structure": "a calculated one from the Alexandria database"}, "ground_state": {"method": "r²SCAN+U", "program": "dft", "energy_above_hull_meV_per_atom": 48, "magnetic_order": "ferromagnetic", "kind_of_order_is_decided_in_this_method": false}, "notes_on_the_results": {"notes": ["The anisotropy is not settled, since second variation couldn't be solved, and self-consistent runs alone aren't made for an order of so low a symmetry. The finest k-mesh has 108 points, with a smearing of 0.05 eV.", "The remaining notes are on the crystal's structure and ground state.", "The magnetic order is undecided, since the lowest states are too close to rank with confidence."]}, "run_times": {"this_calculation": ["r²SCAN single point with force-theorem magnetic anisotropy, stopped by an error (9 atoms, 81 k-points, spin-polarised): 22 s on 16 vCPUs (AMD EPYC).", "r²SCAN single point, 2 runs (9 atoms, spin-polarised): 28 s (81 k-points) and 32 s (108 k-points) on 4 vCPUs (AMD EPYC).", "pymatgen, Ewald sums of magnetic dipoles: 1 s on 4 vCPUs (AMD EPYC).", "Together these used 9.9 vCPU-minutes."]}}